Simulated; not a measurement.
{"material": "α-In₂Se₃ (fourfold side down) on α-In₂Se₃ (fourfold side up), parallel", "series": ["One layer on α-In₂Se₃ (fourfold side up), parallel, on a common lattice: the upper layer changes", "α-In₂Se₃ (fourfold side down) on one layer, parallel, on a common lattice: the lower layer changes", "Bilayers of one compound, of α-In₂Se₃'s type, with a centre of inversion: the compound changes"], "method": "Plane-wave PAW DFT in VASP, with static nuclei and a dipole correction, for a free-standing stack. It's relaxed in r²SCAN+rVV10 at 380 eV and 9×9 k-points, and again in each of rev-vdW-DF2, optB86b-vdW and LDA, on that method's own lattice. The lattice is the lone layer's. HSE06-D3(BJ) gives single points on the r²SCAN+rVV10 structures, at 350 eV and 6×6 k-points. Levels are generalised Kohn–Sham ones, on the mesh and the lines of symmetry, or for HSE06 on its mesh and at the main method's edges and valleys. Spin–orbit coupling is left out unless it's named, and starts with spin were tried in r²SCAN+rVV10. Each layer's type of structure is assumed, and it may never have been made in that form. The whole upper layer is shifted along the cell's long diagonal, and at each shift only its mean place in the plane is held. Each stacking keeps its symmetry, which in the hollows is threefold. Barriers and stresses are read from a Fourier series through those energies and slopes. Real bilayers switch by moving their walls, so the barrier gives no coercive field. The FFT grids are set by hand, so that compared runs share them, and VASP warns wherever one is under its accurate size.", "definitions": "In the eclipsed stacking the facing anions lie over each other, and the hollow ones are a third and two thirds of the cell's long diagonal from it. A stacking's letters are its planes' sites from the bottom, with capitals for the anions and a space between layers. Two layers are parallel if the sites run the same way from the first plane of each to its second. The binding energy is against the layers alone on the same lattice, per area of one interface, and a spacing is between the facing planes of atoms.", "known_errors": ["Against measurements, r²SCAN+rVV10's mean absolute error, as a share of their mean, is 16% for the steps of BN's and four dichalcogenides' parallel stacks of 2 to 6 layers (chiefly Wang et al., arXiv:2108.07659, and Cao et al., arXiv:2407.20303; 14 values, mostly too low; 18% in changes between like cases, with 13 of 16 the right way; mark met); 2.8% for a BN bilayer's steps up to 1.7 GPa (arXiv:2609.30491; 5 values, mostly too high; 13% in changes between like cases, with 10 of 10 the right way; mark met); 6% for the splittings at K between the layers of WSe₂ (2 values; 36% in changes between like cases, with 1 of 1 the right way; mark met); 7% for bilayers' shear modes (10 values, mostly too low; 29% in changes between like cases, with 4 of 4 the right way; mark met); 6% for their breathing modes (7 values, mostly too low; 48% in changes between like cases, with 5 of 5 the right way; mark met); 51% for a shear wall's width in WS₂ (Weston et al., arXiv:1911.12664, who don't define it; 1 value, too high; mark missed); 0.3% for hexagonal layers' lattice constants, against their bulk crystals' (11 values, mostly too high; 2.2% in changes between like cases, with 53 of 53 the right way; mark met); 1.6% for the distances between layers' middles, against their bulk crystals' (13 values, mostly too high; 3.4% in changes between like cases, with 67 of 67 the right way; mark met). The marks are our own, and were set beforehand.", "Barriers and binding energies weren't checked against measurements. In an early sample of these bilayers, the bridge's energy differs from the RPA's by 6% (40 cases, and 30% at worst) in r²SCAN+rVV10, and by 77% (40 cases, mostly above, and 124% at worst) in HSE06-D3(BJ). Neither the RPA nor HSE06-D3(BJ) has its own spacings, on which that energy depends steeply.", "The LDA has no long-range dispersion. Its binding energies in an early sample of bilayers differ from r²SCAN+rVV10's by 34% (144 cases, mostly below, and 50% at worst).", "In an early sample, Quantum ESPRESSO differs from VASP by 7% (47 cases, mostly below, and at worst −9.9 against +1.9 mV) in the step, and 11% (56 cases, mostly below, and 18% at worst) in the bridge's energy. Each such percentage is the sum of the differences' sizes over the sum of the values'. A later case can differ by more than the sample's worst.", "A Janus layer's own step differs between the codes through Quantum ESPRESSO's potentials, which were made for PBE. In one MoSSe layer its step is 11% under VASP's with PseudoDojo's and 5% over with SG15's, while harder potentials move VASP's by under 2%.", "Band edges and gaps weren't checked against measurements. These methods' gaps, HSE06's included, are usually under a free layer's quasiparticle gap.", "Sliding needn't be the easiest way out of a hollow, since a layer of this type can also change into its β form. "], "layers_from_the_bottom": [{"layer": "α-In₂Se₃ (fourfold side up)", "structure": "of α-In₂Se₃'s type", "r²SCAN+rVV10": {"own_lattice_constant_A": 4.028, "strain_percent": 0.0, "size_of_its_own_step_V": 1.364}}, {"layer": "α-In₂Se₃ (fourfold side down)", "structure": "of α-In₂Se₃'s type", "r²SCAN+rVV10": {"own_lattice_constant_A": 4.028, "strain_percent": 0.0, "size_of_its_own_step_V": 1.364}}], "symmetry": "The pair has a centre of inversion at every shift, so no stacking has a dipole, and it isn't a sliding ferroelectric.", "lattice_constant_A": {"r²SCAN+rVV10": 4.028, "rev-vdW-DF2": 4.057, "optB86b-vdW": 4.047, "LDA": 3.982}, "binding_energy_in_the_lower_hollow_meV_per_A2": {"r²SCAN+rVV10": 15.1, "LDA": 10.49}, "stackings": {"first hollow": {"sites": "AcBbA BaAcB", "spacing_A": {"r²SCAN+rVV10": 3.166, "rev-vdW-DF2": 3.091, "optB86b-vdW": 3.089, "LDA": 2.956}, "upward_force_left_on_the_upper_layer_eV_per_A_per_cell": {"HSE06-D3(BJ)": -0.091}, "shear_mode_of_rigid_layers_per_cm": {"r²SCAN+rVV10": 11.4, "optB86b-vdW": 11.0, "LDA": 11.6}, "breathing_mode_of_rigid_layers_per_cm": {"r²SCAN+rVV10": 21.8, "rev-vdW-DF2": 21.5, "optB86b-vdW": 21.6, "LDA": 23.2}, "gap_eV": {"r²SCAN+rVV10": 0.936, "rev-vdW-DF2": 0.465, "rev-vdW-DF2 with spin–orbit coupling": 0.434, "optB86b-vdW": 0.499, "LDA": 0.486, "HSE06": 1.288}, "valence_and_conduction_edges_against_the_vacuum_above_eV": {"r²SCAN+rVV10": [-6.703, -5.767], "rev-vdW-DF2": [-6.474, -6.009], "rev-vdW-DF2 with spin–orbit coupling": [-6.424, -5.989], "optB86b-vdW": [-6.436, -5.937], "LDA": [-6.479, -5.993], "HSE06": [-6.954, -5.666]}, "their_places": {"r²SCAN+rVV10": ["0.30 of the way from Γ to M, with 50% and 50% on the layers from the bottom", "Γ, with 50% and 50% on the layers from the bottom"], "rev-vdW-DF2 with spin–orbit coupling": ["Γ, with 50% and 50% on the layers from the bottom", "Γ, with 50% and 50% on the layers from the bottom"], "HSE06": ["0.30 of the way from Γ to M, with 50% and 50% on the layers from the bottom", "Γ, with 50% and 50% on the layers from the bottom"]}}, "second hollow": {"sites": "AcBbA CbBaC", "energy_over_the_first_hollow_meV_per_cell": {"r²SCAN+rVV10": -0.95, "LDA": -9.96, "HSE06-D3(BJ)": -10.75}, "spacing_A": {"r²SCAN+rVV10": 3.1, "rev-vdW-DF2": 2.955, "optB86b-vdW": 2.958, "LDA": 2.808}, "upward_force_left_on_the_upper_layer_eV_per_A_per_cell": {"HSE06-D3(BJ)": -0.094}, "shear_mode_of_rigid_layers_per_cm": {"r²SCAN+rVV10": 12.3, "optB86b-vdW": 13.4, "LDA": 14.8}, "breathing_mode_of_rigid_layers_per_cm": {"r²SCAN+rVV10": 20.1, "rev-vdW-DF2": 20.6, "optB86b-vdW": 20.7, "LDA": 21.5}, "gap_eV": {"r²SCAN+rVV10": 0.916, "rev-vdW-DF2": 0.444, "rev-vdW-DF2 with spin–orbit coupling": 0.413, "optB86b-vdW": 0.478, "LDA": 0.459, "HSE06": 1.272}, "valence_and_conduction_edges_against_the_vacuum_above_eV": {"r²SCAN+rVV10": [-6.702, -5.785], "rev-vdW-DF2": [-6.473, -6.03], "rev-vdW-DF2 with spin–orbit coupling": [-6.423, -6.01], "optB86b-vdW": [-6.435, -5.957], "LDA": [-6.477, -6.018], "HSE06": [-6.953, -5.681]}, "their_places": {"r²SCAN+rVV10": ["0.30 of the way from Γ to M, with 50% and 50% on the layers from the bottom", "Γ, with 50% and 50% on the layers from the bottom"], "rev-vdW-DF2 with spin–orbit coupling": ["Γ, with 50% and 50% on the layers from the bottom", "Γ, with 50% and 50% on the layers from the bottom"], "HSE06": ["0.30 of the way from Γ to M, with 50% and 50% on the layers from the bottom", "Γ, with 50% and 50% on the layers from the bottom"]}}, "bridge": {"sites": "midway between the hollows", "energy_over_the_first_hollow_meV_per_cell": {"r²SCAN+rVV10": 19.29, "LDA": 17.17, "HSE06-D3(BJ)": 24.7}, "spacing_A": {"r²SCAN+rVV10": 3.275, "LDA": 3.049}, "upward_force_left_on_the_upper_layer_eV_per_A_per_cell": {"HSE06-D3(BJ)": -0.089}}, "eclipsed": {"sites": "AcBbA AcCbA", "energy_over_the_first_hollow_meV_per_cell": {"r²SCAN+rVV10": 89.8, "LDA": 80.07, "HSE06-D3(BJ)": 137.73}, "spacing_A": {"r²SCAN+rVV10": 3.91, "rev-vdW-DF2": 3.823, "optB86b-vdW": 3.809, "LDA": 3.751}, "upward_force_left_on_the_upper_layer_eV_per_A_per_cell": {"HSE06-D3(BJ)": -0.078}}}, "sliding_between_the_hollows": {"methods_agree_on_the_lower_hollow": "yes", "barrier_from_the_lower_hollow_meV_per_cell": {"r²SCAN+rVV10": 20.28, "LDA": 27.15}, "barrier_from_the_lower_hollow_meV_per_A2": {"r²SCAN+rVV10": 1.444, "LDA": 1.978}, "barrier_from_the_higher_hollow_meV_per_cell": {"r²SCAN+rVV10": 19.33, "LDA": 17.2}, "largest_shear_stress_out_of_the_lower_hollow_MPa": {"r²SCAN+rVV10": 321.0, "LDA": 439.0}}, "r²SCAN+rVV10_along_the_long_diagonal": {"shift_from_the_eclipsed_stacking_A": [0.0, 1.163, 2.325, 2.907, 3.488, 4.069, 4.651, 5.813], "energy_meV_per_cell": [89.8, 45.89, 0.0, 9.24, 19.29, 9.92, -0.95, 52.43], "spacing_A": [3.91, 3.329, 3.166, 3.213, 3.275, 3.168, 3.1, 3.462]}, "second_code": {"method": "rev-vdW-DF2 in Quantum ESPRESSO, with PseudoDojo's norm-conserving potentials at 90 Ry, on VASP's structures", "bridge's_energy_over_the_first_hollow_meV_per_cell": {"Quantum ESPRESSO": 14.19}, "first_hollow's_step_mV": {"VASP": 0.0, "Quantum ESPRESSO": 0.3}}, "r²SCAN+rVV10_structure_in_the_second_hollow": {"cell_A": [[3.4881, -2.0138, 0.0], [3.4881, 2.0138, 0.0], [0.0, 0.0, 31.0]], "fractional_positions": {"Se": "0.0000 0.0000 0.2322; 0.3333 0.3333 0.3289; 0.0000 0.0000 0.4500; 0.6667 0.6667 0.5500; 0.3333 0.3333 0.6711; 0.6667 0.6667 0.7678", "In": "0.6667 0.6667 0.2745; 0.3333 0.3333 0.4099; 0.3333 0.3333 0.5901; 0.0000 0.0000 0.7255"}}, "run_times": ["rev-vdW-DF2 single point in Quantum ESPRESSO, 3 runs (10 atoms): 401 to 586 s each on 16 vCPUs (AMD EPYC)."]}